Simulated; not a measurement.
{"formula": "Bi4Si3O12", "space_group": "I-43d", "property": "Seebeck coefficient against doping and temperature", "of": {"carriers": "electrons"}, "method": {"name": "Boltzmann equation at a constant relaxation time, on r²SCAN's bands with spin–orbit coupling", "program": "The DFT code and BoltzTraP2 26.3.1"}, "notes": ["BoltzTraP2 interpolated the bands from 21 k-points that symmetry leaves distinct, and misses further points near the edges by about 4 meV.", "Each mass is that of one parabolic band with as many electrons and the same conductivity or Seebeck coefficient.", "While one sign of carrier conducts, the coefficient depends on how the relaxation time changes with energy, and not on its length. The second set of values has scattering in proportion to the density of states, which in doped crystals missed measurements by more, nearly always falling short, and sometimes had the wrong sign.", "The highest power factor is sought among the dopings of 10¹⁷ to 10²¹ per cm³ that give the coefficient the carriers' own sign, and leave the Fermi level within 0.5 eV of the gap.", "Doping only moves the Fermi level in the static crystal's bands, which is crude at 10²¹ per cm³. Phonon drag and polarons are left out, and whether the crystal can be so doped or so heated isn't calculated.", "The remaining notes are on the crystal's structure and ground state.", "With spin–orbit coupling a gap in r²SCAN is usually too narrow, so it needn't be nearer the real one than the gap without."], "caution": "Some of these results are doubtful; see the notes after them.", "structure": {"cell": {"a": 10.312}, "sites": [["Bi", "16c", 0.0839, 0.0839, 0.0839], ["Si", "12a", 0.375, 0, 0.25], ["O", "48e", 0.0379, 0.1178, 0.6904]], "relaxed_in": "r²SCAN", "starting_structure": "a measured one from the Crystallography Open Database"}, "values": {"net_doping_per_cm3": [1e+18, 1e+19, 1e+20, 1e+21], "seebeck_coefficient_microvolt_per_K": {"300 K": [-703, -504, -306, -106], "600 K": [-755, -556, -358, -159], "900 K": [-788, -590, -391, -193]}, "seebeck_coefficient_with_scattering_by_density_of_states_microvolt_per_K": {"300 K": [-683, -484, -286, -84], "600 K": [-738, -540, -342, -144], "900 K": [-784, -585, -387, -192]}, "conductivity_over_relaxation_time_1e18_per_ohm_m_s": {"300 K": [0.0065, 0.065, 0.64, 5.1], "600 K": [0.004, 0.039, 0.39, 3.3], "900 K": [0.0028, 0.027, 0.27, 2.4]}, "fermi_level_above_the_conduction_band_bottom_eV": {"300 K": [-0.17, -0.11, -0.05, 0.03], "600 K": [-0.38, -0.26, -0.14, -0.01], "900 K": [-0.61, -0.43, -0.25, -0.06]}, "conductivity_mass_in_electron_masses": {"300 K": [4.3, 4.3, 4.4, 5.5], "600 K": [7.1, 7.1, 7.3, 8.5], "900 K": [10, 10, 10, 12]}, "seebeck_mass_in_electron_masses": {"300 K": [5.1, 5.1, 4.9, 3.9], "600 K": [3.8, 3.8, 3.7, 3.3], "900 K": [3.3, 3.3, 3.2, 3.0]}, "highest_power_factor_over_relaxation_time_1e10_W_per_m_K2_s": {"300 K": 8.2, "600 K": 8.8, "900 K": 9.0}, "doping_at_that_power_factor_per_cm3": {"300 K": 4e+20, "600 K": 7e+20, "900 K": 1e+21}, "seebeck_coefficient_at_that_power_factor_microvolt_per_K": {"300 K": -192, "600 K": -195, "900 K": -196}, "gap_of_these_bands_eV": 3.96}, "ground_state": {"method": "r²SCAN", "program": "dft", "energy_above_hull_meV_per_atom": 0, "magnetic_order": "none"}, "notes_on_the_results": {"notes": ["The bands have a gap of 3.96 eV, against a gap of 4.57 eV without spin–orbit coupling.", "Within 0.3 eV of their bottom, the conduction bands have minima at a point near k = (0.79, 0.21, 0.21) (one valley, with one spin), at a point near k = (0.65, 0.04, 0.02) (one valley, with one spin, 0.01 eV higher), at a point near k = (0.67, 0, 0) (one valley, 0.09 eV higher), at a point near k = (0.83, 0.15, 0.15) (8 valleys, 0.15 eV higher) and further off at other points. Here k is in the reciprocal axes of the conventional cell. Valleys with a barrier of under 15 meV between them count as one. Where the coupling parts the spins, a valley that is named for a point may lie beside it.", "The remaining notes are on the crystal's structure and ground state.", "The ground state's band edges weren't searched for again with spin–orbit coupling, so its gap with that may be too wide.", "Without spin–orbit coupling, a wide gap in r²SCAN of an oxide of Bi is typically within about 10% of the measured edge of absorption."], "on_the_method": {"known_error": "In our only tests with gaps over 1 eV in r²SCAN, on three oxides and TiCoSb, whose gaps reach 2.2 eV, it fell short of all 14 measured coefficients, typically by a third."}}, "run_times": {"this_property": ["r²SCAN+SOC single point with band energies, 3 runs (38 atoms, 3×3×3 k-mesh): from 14 s (bands at 2 k-points) to 90 s (bands at 33 k-points) on 16 vCPUs (AMD EPYC), summing to 2.2 min.", "BoltzTraP2, band interpolation and Boltzmann transport (38 atoms, 52 bands, 21 irreducible k-points): 8 s on 4 vCPUs (Intel Xeon).", "BoltzTraP2, band interpolation and search for valleys (38 atoms, 52 bands, 21 irreducible k-points): 2 s on 4 vCPUs (Intel Xeon).", "Together these used 36 vCPU-minutes."]}}